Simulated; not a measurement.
{"formula": "Bi2FeF8", "space_group": "C2/m", "property": "band gap and magnetic moments under pressure", "method": {"name": "r²SCAN+U (U = 2.5 eV on Fe), from cells of slightly less and more volume with the shape and atoms relaxed, at 0 K", "program": "dft", "known_error": "In our tests of r²SCAN on nine mostly stiff crystals without moments, the gap's dE/d ln V was on average 1.0 eV from the measured one and its dE/dP 7 meV per GPa, though a soft crystal's error per GPa can be many times that, and those tests say nothing of a magnet's slopes."}, "notes": ["The slopes leave out spin–orbit coupling, which can change them.", "The remaining notes are on the crystal's structure and ground state.", "In our tests on five chlorides and bromides, the gap in r²SCAN with a U was up to 1.5 eV too narrow. We have tested no fluoride, whose gap may be several eV too narrow.", "With spin–orbit coupling a gap in r²SCAN+U is usually too narrow, so it needn't be nearer the real one than the gap without.", "r²SCAN+U can choose the wrong magnetic order, or give one to a crystal that really has none."], "caution": "Some of these results are doubtful; see the notes after them.", "structure": {"cell": {"a": 9.916, "b": 7.324, "c": 4.689, "beta": 109.29}, "sites": [["Bi", "4i", 0.3233, 0, 0.6447], ["Fe", "2a", 0, 0, 0], ["F", "4i", 0.1291, 0, 0.7529], ["F", "4i", 0.411, 0, 0.1625], ["F", "8j", 0.1485, 0.1898, 0.2637]], "relaxed_in": "r²SCAN+U (U = 2.5 eV on Fe)", "starting_structure": "a guess, made by putting other elements into another crystal's structure, and relaxing or resizing it with learned potentials"}, "values": {"gap_slope_with_pressure_meV_per_GPa": null, "gap_slope_with_log_volume_eV": null, "least_direct_gap_slope_with_log_volume_eV": null, "log_moment_slope_with_log_volume": 0.0, "hydrostatic_bulk_modulus_GPa": 61.5}, "ground_state": {"method": "r²SCAN+U", "program": "dft", "energy_above_hull_meV_per_atom": 24, "band_gap_eV": 2.68, "band_gap_with_spin_orbit_eV": 2.03, "magnetic_order": "antiferromagnetic"}, "notes_on_the_results": {"notes": ["With 2% less and more volume (steps of 0.02 in ln V), and the shape and atoms relaxed, in the same magnetic order, the pressure changes by +1.35 and −1.11 GPa, which is a bulk modulus of 61.5 GPa. Each 1% of volume changes a by 0.31%, b by 0.24% and c by 0.58%, and the angles too.", "The r²SCAN+U gap changes by −9 meV when squeezed and by +27 meV when stretched. Those make no single slope. The squeezed side alone gives a dE/d ln V of 0.46 eV and the stretched side 1.33, and neither counts as a result.", "The least direct gap changes by −10 meV when squeezed and by +27 meV when stretched. Those make no single slope. The squeezed side alone gives a dE/d ln V of 0.48 eV and the stretched side 1.33, and neither counts as a result.", "The integral of the spin density's size, which is 0.37 μB per atom, changes by −0.01% when squeezed and by 0.00% when stretched, so d ln m/d ln V is 0.00."]}, "run_times": {"this_property": ["r²SCAN+U relaxation in a fixed cell, 9 runs (22 atoms, 128 k-points, spin-polarised): from 36 s (3 steps) to 64 s (6 steps) on 16 vCPUs (AMD EPYC), summing to 6.9 min.", "r²SCAN+U single point with band energies, 3 runs (22 atoms, 128 k-points, spin-polarised): from 25 s (bands at 57 k-points) to 26 s (bands at 42 k-points) on 16 vCPUs (AMD EPYC), summing to 76 s.", "Together these used 2.2 vCPU-hours."]}}